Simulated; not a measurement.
{"formula": "Cs3La2CeS6", "space_group": "C2/m", "property": "band gap", "method": {"name": "HSE06, without phonons or spin–orbit coupling", "program": "dft", "known_error": "We have no test on such magnets, and in our tests on 44 magnetic insulators of 3d metals HSE06 missed the measured gap by 0.7 eV on average."}, "notes": ["Coordinates of k are in the reciprocal axes of the conventional cell.", "The remaining notes are on the crystal's structure and ground state.", "r²SCAN leaves the 4f electron of trivalent Ce at the Fermi level, which can make an insulator a metal. A partly filled 4f shell has several states in r²SCAN, and a calculation can end in one that is up to 0.1 eV per atom above the lowest.", "r²SCAN+rVV10 can choose the wrong magnetic order, or give one to a crystal that really has none."], "caution": "The crystal's structure or ground state is in some doubt; see the notes after the results.", "values": {"band_gap_eV": 2.9, "gap_type": "direct", "valence_top_at": "zone-boundary point k = (0, 1, 0)", "conduction_bottom_at": "zone-boundary point k = (0, 1, 0)", "least_direct_gap_eV": 2.9}, "structure": {"cell": {"a": 7.435, "b": 12.878, "c": 8.402, "beta": 107.16}, "sites": [["Cs", "2a", 0, 0, 0], ["Cs", "4g", 0, 0.3331, 0], ["La", "4h", 0, 0.1666, 0.5], ["Ce", "2d", 0, 0.5, 0.5], ["S", "4i", 0.2325, 0, 0.6889], ["S", "8j", 0.2281, 0.3348, 0.6886]], "relaxed_in": "r²SCAN+rVV10", "starting_structure": "a calculated one from the Alexandria database"}, "ground_state": {"method": "r²SCAN+rVV10", "program": "dft", "energy_above_hull_meV_per_atom": 2, "band_gap_eV": 0.72, "magnetic_order": "ferromagnetic", "kind_of_order_is_decided_in_this_method": false}, "notes_on_the_results": {"notes": ["Both edges belong to the majority spin.", "The remaining notes are on the crystal's structure and ground state.", "The magnetic order is undecided, since the lowest states are too close to rank with confidence. The spins lie 7.4 Å or more apart and hardly couple, so they would be paramagnetic at all but the lowest temperatures."]}, "run_times": {"this_property": ["HSE06 single point with band energies (12 atoms, 3×3×3 k-mesh, bands at 5 k-points, spin-polarised): 7.6 min on 16 vCPUs (Intel Xeon)."]}}